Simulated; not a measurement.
{"molecule": "SiMe3(CH2tBu)", "what": "How trimethyl(neopentyl)silane ionises, takes up an electron and breaks into ions, in the gas", "formula": "C8H20Si", "ligands": {"Me": "methyl", "CH2tBu": "neopentyl"}, "about": "Each species is calculated as one molecule in vacuum, in its lowest form found. Molecules are chosen to fill series, and some have never been made.", "series": ["The ions of MMe3(CH2tBu), in the gas", "The ions of Si(CH2tBu)X3, in the gas", "The ions of SiMe3X, in the gas", "Ions by the loss of Me from MMe3(CH2tBu), in the gas", "Ions by the loss of X from Si(CH2tBu)X3, in the gas", "Ions by the loss of Me from SiMe3X, in the gas", "Ions by the loss of CH2tBu from MMe3(CH2tBu), in the gas", "Ions by the loss of CH2tBu from Si(CH2tBu)X3, in the gas", "Ions by the loss of X from SiMe3X, in the gas"], "method": {"program": "PySCF 2.15.1, with density fitting. Our own code converges most of its orbitals, by direct minimisation, moves the atoms, and does some of its sums in a faster order.", "structures": "Relaxed in ωB97X-D3(BJ) and def2-TZVP (def2-SVP on C and H past 12 atoms), with core potentials beyond Kr, and with diffuse s and p functions for an anion. Differences of its forces gave the harmonic vibrations. Hirshfeld's charges and spins rest on spherical, spin-restricted Hartree–Fock atoms in their ground configurations, with fractional fillings.", "search": "A neutral's shapes, conformers and spins were searched with the learned potential OrbMol-v2, and then with DFT. Each ion was relaxed in its likely spins, first in def2-SVP, from the neutral's structure, from forms that the potential proposed and, with up to 8 atoms, from stretched and bent ones. It's the lowest form that any start reached, even if its bonds changed. Other isomers weren't searched for, and may lie lower.", "energies": "Differences of single points on those structures, with all electrons and scalar relativity (X2C), in x2c-TZVPPall with diffuse s, p and d functions (on H, x2c-TZVPall with a diffuse s). Each electronic state is the lowest found in ωB97X-D3(BJ), and the other methods start from it. Open shells are unrestricted, and so is a singlet where that was found to lower it. The main method is ωB97M-V, whose VV10 term is added after convergence, and B2GP-PLYP is a double hybrid. Each species has the spin that is lowest in ωB97M-V, unless all three other functionals put another lower. PBE0, and r²SCAN more so, tend to spread a hole or an extra electron too widely, which makes such ions too stable. An anion counts only if it holds its electron, in ωB97M-V and at its own structure, since the energy of one that doesn't depends on the basis.", "CCSD(T)": "On BHandHLYP's determinant of the same state, in x2c-QZVPPall with diffuse s to f functions (on H, x2c-TZVPPall with diffuse s and p). The empty orbitals are cut to the natural ones with fillings over about 10⁻⁴, and MP2 adds the rest. The valence is correlated, with the outer core of groups 1 to 12 and the filled d shell of groups 13 and 14. It isn't extrapolated to a complete basis.", "shared_terms": "Every method's value includes the same spin–orbit shift, from two-component X2C with Boettger's screening, in a split-valence basis, with 30% exact and 70% non-collinear Slater exchange, whose spin part is scaled where a transition metal's spin would otherwise change. In tests that scaling itself lowered a state by up to 0.14 eV (2% of an ionisation energy), and which states had it isn't recorded. The shift can also miss much of a degenerate level's lowering, which matters most in small radicals of heavy metals. Adiabatic values and thresholds are for 0 K, with the same unscaled zero-point energies. Vertical ones have none. An affinity is positive where the anion lies below the neutral.", "neutrals_whose_search_was_refined_in_PBE0-D3(BJ)_in_dft": ["SiMe3(CH2tBu)", "CH3", "SiMe3", "CH2tBu"]}, "checks_against_measurements": ["On 58 measured vertical ionisation energies of main-group molecules (all closed-shell, and mostly halides, hydrides and organics), ωB97M-V is off by a mean of 0.14 eV (1.3%), which passes the limit of 3% that was set beforehand, as do its trends. It had no case like this one, so this counts as unchecked.", "On 34 measured adiabatic ionisation energies of main-group molecules (mostly small hydrides, halides and alkyls, and none of Ga, In, Sn or Zn), ωB97M-V is off by a mean of 0.16 eV (1.6%), which passes the limit of 3% that was set beforehand, as do its trends. It had no case like this one, so this counts as unchecked.", "On 16 measured thresholds of dissociative ionisation (of halomethanes, three hydrides and three carbonyls), ωB97M-V is off by a mean of 0.25 eV (2.1%), which passes the limit of 3% that was set beforehand, as do its trends. It had no case like this one, so this counts as unchecked.", "Vertical affinities and the other thresholds have no check of their own."], "check_of_the_search": "120 of these molecules, of up to 25 atoms, were drawn at random and calculated again from other starts, with twice the search. Of 63 main-group ones, 59 kept their ionisation energies and adiabatic affinity within 0.05 eV (about 0.5% of an ionisation energy), and in 1 a value changed by over 0.2 eV or only one search found the ion. Of 57 with a transition metal, 54 kept their ionisation energies and adiabatic affinity within 0.05 eV (about 0.5% of an ionisation energy), and in none a value changed by over 0.2 eV or only one search found the ion.", "check_in_a_second_code": "Psi4 1.11 repeated ωB97M-V's single points for 56 small molecules drawn at random, from its own first guess and with no search for the electronic state. Of 99 adiabatic ionisation energies and affinities, 88 agree within 0.02 eV (about 0.2% of an ionisation energy, or 1% of an affinity), and 9 differ by over 0.1 eV. In 8 of those Psi4's total energies are the higher, as they would be if it stopped in a higher state. The median difference is 0.3 meV. ", "ionisation": {"vertical_ionisation_energy": {"eV": {"ωB97M-V": 9.71, "PBE0-D3(BJ)": 9.41, "r²SCAN-D4": 9.2, "B2GP-PLYP-D3(BJ)": 9.67, "CCSD(T)": 9.84}, "agreement": "They agree on its sign, and span 0.64 eV (7% of ωB97M-V's).", "of_which_eV": {"spin–orbit": 0.0}}, "adiabatic_ionisation_energy": {"eV": {"ωB97M-V": 8.7, "PBE0-D3(BJ)": 8.5, "r²SCAN-D4": 8.39, "B2GP-PLYP-D3(BJ)": 8.67, "CCSD(T)": 8.82}, "agreement": "They agree on its sign, and span 0.43 eV (5% of ωB97M-V's).", "of_which_eV": {"zero-point": -0.06, "spin–orbit": 0.0}}, "the_ion's_relaxation_from_the_neutral's_structure_in_ωB97M-V_eV": -0.95, "the_orbital_that_is_emptied_in_ωB97M-V": {"percent_on": {"C 2p": 71, "Si 3p": 14, "H 1s": 11}, "rms_radius_Å": 2.1, "without_that_electron_it_is_a": "doublet"}}, "attachment": {"notes": ["At the neutral's structure, SiMe3(CH2tBu)⁻ isn't bound in these calculations, so no vertical affinity is given.", "No form of SiMe3(CH2tBu)⁻ was found that holds its electron and lies less than 1 eV above SiMe3(CH2tBu), in ωB97X-D3(BJ) and without zero-point energy."]}, "breaking": {"a_threshold_is": "The least energy that an electron has to bring, for two parts at rest in their lowest forms. An ion can appear later than that, since no barrier or rate of breaking is calculated, and attachment happens only at the molecule's resonances, which aren't calculated either. A negative threshold means that the step gives out energy. To break a bond into neutrals or an ion pair, an electron usually has to excite the molecule first, which can take several eV more than the energy given. Only the breaks that are listed were calculated, and another, such as one within a ligand or the loss of H2 or HX, may need less.", "breaks": [{"parts": [{"species": "SiMe2(CH2tBu)", "name": "dimethyl(neopentyl)silicon", "spins": {"SiMe2(CH2tBu)": "doublet", "SiMe2(CH2tBu)⁺": "singlet", "SiMe2(CH2tBu)⁻": "singlet"}, "in_ωB97M-V_eV": {"adiabatic ionisation energy": 5.75, "adiabatic electron affinity": 1.06}}, {"species": "CH3", "name": "methyl radical", "spins": {"CH3": "doublet", "CH3⁺": "singlet", "CH3⁻": "singlet"}, "in_ωB97M-V_eV": {"adiabatic ionisation energy": 9.74, "adiabatic electron affinity": 0.05}}], "thresholds": [{"bond dissociation energy at 0 K": "SiMe3(CH2tBu) → SiMe2(CH2tBu) + CH3", "eV": {"ωB97M-V": 3.97, "PBE0-D3(BJ)": 3.71, "r²SCAN-D4": 3.55, "B2GP-PLYP-D3(BJ)": 3.78, "CCSD(T)": 3.88}, "agreement": "They agree on its sign, and span 0.42 eV (11% of ωB97M-V's).", "of_which_eV": {"zero-point": -0.23, "spin–orbit": 0.0}}, {"dissociative ionisation": "e⁻ + SiMe3(CH2tBu) → SiMe2(CH2tBu)⁺ + CH3 + 2 e⁻", "eV": {"ωB97M-V": 9.72, "PBE0-D3(BJ)": 9.64, "r²SCAN-D4": 9.54, "B2GP-PLYP-D3(BJ)": 9.68, "CCSD(T)": 9.85}, "agreement": "They agree on its sign, and span 0.31 eV (3% of ωB97M-V's).", "of_which_eV": {"zero-point": -0.23, "spin–orbit": 0.0}, "dissociation_energy_of_SiMe3(CH2tBu)⁺_into_these_in_ωB97M-V_eV": 1.02}, {"dissociative ionisation": "e⁻ + SiMe3(CH2tBu) → SiMe2(CH2tBu) + CH3⁺ + 2 e⁻", "eV": {"ωB97M-V": 13.71, "PBE0-D3(BJ)": 13.7, "r²SCAN-D4": 13.7, "B2GP-PLYP-D3(BJ)": 13.56, "CCSD(T)": 13.69}, "agreement": "They agree on its sign, and span 0.15 eV (1% of ωB97M-V's).", "of_which_eV": {"zero-point": -0.19, "spin–orbit": 0.0}, "dissociation_energy_of_SiMe3(CH2tBu)⁺_into_these_in_ωB97M-V_eV": 5.01}, {"dissociative attachment": "e⁻ + SiMe3(CH2tBu) → SiMe2(CH2tBu)⁻ + CH3", "eV": {"ωB97M-V": 2.91, "PBE0-D3(BJ)": 2.87, "r²SCAN-D4": 2.72, "B2GP-PLYP-D3(BJ)": 2.88, "CCSD(T)": 2.82}, "agreement": "They agree on its sign, and span 0.19 eV (7% of ωB97M-V's).", "of_which_eV": {"zero-point": -0.29, "spin–orbit": 0.0}}, {"dissociative attachment": "e⁻ + SiMe3(CH2tBu) → SiMe2(CH2tBu) + CH3⁻", "eV": {"ωB97M-V": 3.92, "PBE0-D3(BJ)": 3.79, "r²SCAN-D4": 3.68, "B2GP-PLYP-D3(BJ)": 3.83, "CCSD(T)": 3.83}, "agreement": "They agree on its sign, and span 0.24 eV (6% of ωB97M-V's).", "of_which_eV": {"zero-point": -0.26, "spin–orbit": 0.0}}, {"ion pair": "e⁻ + SiMe3(CH2tBu) → SiMe2(CH2tBu)⁺ + CH3⁻ + e⁻", "eV": {"ωB97M-V": 9.67, "PBE0-D3(BJ)": 9.71, "r²SCAN-D4": 9.67, "B2GP-PLYP-D3(BJ)": 9.73, "CCSD(T)": 9.8}, "agreement": "They agree on its sign, and span 0.13 eV (1% of ωB97M-V's).", "of_which_eV": {"zero-point": -0.26, "spin–orbit": 0.0}}]}, {"parts": [{"species": "SiMe3", "name": "trimethylsilyl radical", "spins": {"SiMe3": "doublet", "SiMe3⁺": "singlet", "SiMe3⁻": "singlet"}, "in_ωB97M-V_eV": {"adiabatic ionisation energy": 6.05, "adiabatic electron affinity": 0.92}}, {"species": "CH2tBu", "name": "neopentyl radical", "spins": {"CH2tBu": "doublet", "CH2tBu⁺": "singlet", "CH2tBu⁻": "singlet"}, "in_ωB97M-V_eV": {"adiabatic ionisation energy, to CH2tBu⁺ (rearranged)": 6.37, "adiabatic electron affinity": 0.12}, "notes": ["CH2tBu⁺ has 1 stretched or broken C–C bond (2.40 Å) and 1 new C–C contact at a bonding distance (1.57 Å)."]}], "thresholds": [{"bond dissociation energy at 0 K": "SiMe3(CH2tBu) → SiMe3 + CH2tBu", "eV": {"ωB97M-V": 3.86, "PBE0-D3(BJ)": 3.58, "r²SCAN-D4": 3.41, "B2GP-PLYP-D3(BJ)": 3.69, "CCSD(T)": 3.79}, "agreement": "They agree on its sign, and span 0.45 eV (12% of ωB97M-V's).", "of_which_eV": {"zero-point": -0.19, "spin–orbit": 0.0}}, {"dissociative ionisation": "e⁻ + SiMe3(CH2tBu) → SiMe3⁺ + CH2tBu + 2 e⁻", "eV": {"ωB97M-V": 9.91, "PBE0-D3(BJ)": 9.82, "r²SCAN-D4": 9.7, "B2GP-PLYP-D3(BJ)": 9.85, "CCSD(T)": 10.05}, "agreement": "They agree on its sign, and span 0.35 eV (4% of ωB97M-V's).", "of_which_eV": {"zero-point": -0.21, "spin–orbit": 0.0}, "dissociation_energy_of_SiMe3(CH2tBu)⁺_into_these_in_ωB97M-V_eV": 1.21}, {"dissociative ionisation": "e⁻ + SiMe3(CH2tBu) → SiMe3 + CH2tBu⁺ (rearranged) + 2 e⁻", "eV": {"ωB97M-V": 10.23, "PBE0-D3(BJ)": 10.0, "r²SCAN-D4": 9.88, "B2GP-PLYP-D3(BJ)": 10.15, "CCSD(T)": 10.39}, "agreement": "They agree on its sign, and span 0.51 eV (5% of ωB97M-V's).", "of_which_eV": {"zero-point": -0.15, "spin–orbit": 0.0}, "dissociation_energy_of_SiMe3(CH2tBu)⁺_into_these_in_ωB97M-V_eV": 1.52}, {"dissociative attachment": "e⁻ + SiMe3(CH2tBu) → SiMe3⁻ + CH2tBu", "eV": {"ωB97M-V": 2.94, "PBE0-D3(BJ)": 2.87, "r²SCAN-D4": 2.72, "B2GP-PLYP-D3(BJ)": 2.92, "CCSD(T)": 2.88}, "agreement": "They agree on its sign, and span 0.22 eV (7% of ωB97M-V's).", "of_which_eV": {"zero-point": -0.25, "spin–orbit": 0.0}}, {"dissociative attachment": "e⁻ + SiMe3(CH2tBu) → SiMe3 + CH2tBu⁻", "eV": {"ωB97M-V": 3.74, "PBE0-D3(BJ)": 3.62, "r²SCAN-D4": 3.45, "B2GP-PLYP-D3(BJ)": 3.66, "CCSD(T)": 3.64}, "agreement": "They agree on its sign, and span 0.29 eV (8% of ωB97M-V's).", "of_which_eV": {"zero-point": -0.24, "spin–orbit": 0.0}}, {"ion pair": "e⁻ + SiMe3(CH2tBu) → SiMe3⁻ + CH2tBu⁺ (rearranged) + e⁻", "eV": {"ωB97M-V": 9.3, "PBE0-D3(BJ)": 9.28, "r²SCAN-D4": 9.19, "B2GP-PLYP-D3(BJ)": 9.37, "CCSD(T)": 9.48}, "agreement": "They agree on its sign, and span 0.29 eV (3% of ωB97M-V's).", "of_which_eV": {"zero-point": -0.2, "spin–orbit": 0.0}}]}], "notes": ["In ωB97M-V the lowest dissociative ionisation here is e⁻ + SiMe3(CH2tBu) → SiMe2(CH2tBu)⁺ + CH3 + 2 e⁻, at 9.72 eV. It's the lowest in the other methods too.", "In ωB97M-V the lowest dissociative attachment here is e⁻ + SiMe3(CH2tBu) → SiMe2(CH2tBu)⁻ + CH3, at 2.91 eV. It's the lowest in the other methods too."]}, "structures": [{"species": "SiMe3(CH2tBu)", "spin": "singlet", "in_ωB97X-D3(BJ)": {"parts": [{"part": "Si", "count": 1, "Hirshfeld_charge_e": 0.38}, {"part": "Me", "count": 3, "distances_Å": {"Si–C": 1.877}, "Hirshfeld_charge_e": -0.1}, {"part": "CH2tBu", "count": 1, "distances_Å": {"Si–C": 1.888}, "Hirshfeld_charge_e": -0.08}], "angles_degrees": {"C–Si–C": [106, 108, 109, 111, 115]}, "zero_point_energy_eV": 7.152, "atoms_Å": "Si 0.000 0.000 0.000; C -1.664 -0.816 -0.302; H -1.688 -1.835 0.116; H -2.479 -0.240 0.166; H -1.881 -0.889 -1.381; C 0.317 -0.003 1.851; H -0.432 0.611 2.378; H 1.313 0.386 2.109; H 0.244 -1.029 2.245; C 1.321 -1.034 -0.841; H 1.262 -2.071 -0.472; H 1.185 -1.059 -1.933; H 2.338 -0.666 -0.632; C 0.576 4.110 -1.135; C 1.063 2.668 -0.912; C 2.016 2.647 0.291; C 1.819 2.210 -2.169; C -0.163 1.760 -0.662; H 0.059 4.495 -0.240; H 1.419 4.786 -1.356; H -0.130 4.160 -1.980; H 1.489 2.916 1.221; H 2.842 3.363 0.150; H 2.463 1.649 0.432; H 2.674 2.875 -2.374; H 1.159 2.228 -3.052; H 2.208 1.187 -2.059; H -0.832 2.260 0.064; H -0.753 1.699 -1.595"}}, {"species": "SiMe3(CH2tBu)⁺", "spin": "doublet", "⟨S²⟩_in_ωB97M-V": 0.75, "starts_relaxed": {"by the learned potential": 28, "by DFT": 2}, "in_ωB97X-D3(BJ)": {"parts": [{"part": "Si", "count": 1, "Hirshfeld_charge_e": 0.49, "Hirshfeld_spin": 0.18}, {"part": "Me", "count": 3, "distances_Å": {"Si–C": 1.842}, "Hirshfeld_charge_e": 0.03, "Hirshfeld_spin": 0.05}, {"part": "CH2tBu", "count": 1, "distances_Å": {"Si–C": 2.188}, "Hirshfeld_charge_e": 0.44, "Hirshfeld_spin": 0.7}], "angles_degrees": {"C–Si–C": [97, 104, 106, 115, 116]}, "zero_point_energy_eV": 7.092, "atoms_Å": "Si 0.000 0.000 0.000; C 1.514 -0.135 -1.040; H 1.816 -1.198 -0.982; H 1.327 0.095 -2.098; H 2.354 0.467 -0.670; C -1.461 -0.944 -0.614; H -1.623 -0.814 -1.695; H -2.385 -0.685 -0.075; H -1.260 -2.015 -0.433; C 0.250 -0.072 1.824; H 0.503 -1.121 2.064; H 1.076 0.558 2.178; H -0.665 0.179 2.381; C -0.853 4.365 -0.287; C 0.162 3.160 -0.342; C 1.048 3.214 0.908; C 0.989 3.277 -1.627; C -0.788 2.009 -0.360; H -1.444 4.361 0.641; H -0.248 5.284 -0.315; H -1.532 4.370 -1.152; H 0.460 3.102 1.832; H 1.569 4.181 0.954; H 1.819 2.429 0.883; H 1.521 4.240 -1.641; H 0.351 3.233 -2.523; H 1.746 2.484 -1.697; H -1.447 1.892 0.517; H -1.273 1.779 -1.319"}}], "run_times": ["ωB97X-D3(BJ) relaxations of a neutral species, with its vibrations, and its single points in four functionals and with spin–orbit coupling, and its ions at that structure, its Hartree–Fock orbitals and its dipole in small fields, in PySCF, 2 runs (25 to 29 atoms): 1,138 to 1,418 s each on 8 vCPUs (AMD EPYC).", "CCSD(T) in a quadruple-zeta basis, in PySCF, 7 runs (25 to 29 atoms): 900 to 8,833 s each on 32 vCPUs (AMD EPYC, Intel Xeon).", "CCSD(T) in a quadruple-zeta basis, in PySCF, with no result as it ran out of memory, 2 runs: 269 to 384 s each on 32 vCPUs (AMD EPYC, Intel Xeon).", "CCSD(T) in a quadruple-zeta basis, in PySCF, 2 runs (29 atoms): 12,576 to 19,458 s each on 60 vCPUs (AMD EPYC, Intel Xeon).", "search over the ions' shapes, conformers and spins, with the learned potential OrbMol-v2, 5 runs (4 to 29 atoms): 24 to 210 s each on 4 vCPUs (AMD EPYC).", "ωB97X-D3(BJ) relaxations of a cation, with its vibrations, and its single points in four functionals and with spin–orbit coupling, in PySCF, 2 runs (25 to 29 atoms): 808 to 1,830 s each on 8 vCPUs (AMD EPYC).", "ωB97X-D3(BJ) relaxations of an anion, in PySCF (29 atoms): 758 s on 8 vCPUs (AMD EPYC).", "search over shapes, conformers and spins, with the learned potential OrbMol-v2 (25 atoms): 68 s on 4 vCPUs (AMD EPYC).", "ωB97X-D3(BJ) relaxations of an anion, with its vibrations, and its single points in four functionals and with spin–orbit coupling, in PySCF (25 atoms): 832 s on 8 vCPUs (AMD EPYC).", "ωB97X-D3(BJ) relaxations of a neutral species, with its vibrations, and its single points in four functionals and with spin–orbit coupling, and its ions at that structure, its Hartree–Fock orbitals and its dipole in small fields, in PySCF, 3 runs (4 to 16 atoms): 35 to 777 s each on 4 vCPUs (AMD EPYC).", "CCSD(T) in a quadruple-zeta basis, in PySCF, 3 runs (4 atoms): 9 to 14 s each on 4 vCPUs (AMD EPYC).", "ωB97X-D3(BJ) relaxations of a cation, with its vibrations, and its single points in four functionals and with spin–orbit coupling, in PySCF, 3 runs (4 to 16 atoms): 17 to 283 s each on 4 vCPUs (AMD EPYC).", "ωB97X-D3(BJ) relaxations of an anion, with its vibrations, and its single points in four functionals and with spin–orbit coupling, in PySCF, 3 runs (4 to 16 atoms): 29 to 432 s each on 4 vCPUs (AMD EPYC).", "CCSD(T) in a quadruple-zeta basis, in PySCF, 8 runs (13 to 16 atoms): 74 to 752 s each on 8 vCPUs (AMD EPYC, Intel Xeon)."]}